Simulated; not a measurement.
{"formula": "Nb2O3", "space_group": "C2/c", "property": "Seebeck coefficient against doping and temperature", "of": {"carriers": "electrons"}, "method": {"name": "Boltzmann equation at a constant relaxation time, on HSE06's bands with spin–orbit coupling, as our own script fitted them to its levels and r²SCAN's", "program": "The DFT code and BoltzTraP2 26.3.1", "known_error": "In our tests on five undoped semimetals at 300 K, it had the wrong sign in two, and missed the measured coefficients by 8 to 79 μV/K, while it gave another, Fe₂VAl, a false gap of about 1 eV. In later tests with the DFT code on ScAs and WSi₂, whose bands overlap by over 1 eV, it had the right signs, and missed their small coefficients by up to 7 μV/K. Our only test on a doped crystal whose bands overlap by over 0.1 eV in r²SCAN was Cu₃SbSe₄, which is really a semiconductor, and there it missed measured coefficients by up to 370 μV/K."}, "notes": ["BoltzTraP2 interpolated the bands from 617 k-points that symmetry leaves distinct, and misses further points near the edges by about 4 meV.", "Each mass is that of one parabolic band with as many electrons and the same conductivity or Seebeck coefficient. Those are of the electrons alone, and count the undoped crystal's own among them.", "The values without an axis are for grains of all orientations side by side. In so low a symmetry the axes are the conductivity's principal ones, which are found anew at each doping and temperature.", "While one sign of carrier conducts, the coefficient depends on how the relaxation time changes with energy, and not on its length. The second set of values has scattering in proportion to the density of states, which in doped crystals missed measurements by more, nearly always falling short, and sometimes had the wrong sign. Among undoped semimetals it had the measured sign in CoSi, NbP, NbAs, TaAs and ScAs, but on r²SCAN's bands not in Fe₂VAl.", "Doping only moves the Fermi level in the static crystal's bands, which is crude at 10²¹ per cm³. Phonon drag and polarons are left out, and whether the crystal can be so doped or so heated isn't calculated."], "caution": "Some of these results are doubtful; see the notes after them.", "structure": {"cell": {"a": 9.343, "b": 5.236, "c": 5.179, "beta": 116.91}, "sites": [["Nb", "8f", 0.0833, 0.2096, 0.032], ["O", "4e", 0, 0.4497, 0.25], ["O", "8f", 0.1802, 0.1351, 0.74]], "relaxed_in": "r²SCAN", "starting_structure": "a calculated one from the Alexandria database"}, "values": {"net_doping_per_cm3": [1e+18, 1e+19, 1e+20, 1e+21], "seebeck_coefficient_microvolt_per_K": {"300 K": [1, 1, 1, -2], "600 K": [-2, -2, -2, -9], "900 K": [-6, -6, -6, -14]}, "seebeck_coefficient_with_scattering_by_density_of_states_microvolt_per_K": {"300 K": [-9, -9, -11, -40], "600 K": [-34, -34, -36, -46], "900 K": [-47, -47, -48, -46]}, "seebeck_coefficient_by_axis_microvolt_per_K": {"best conducting": {"300 K": [-12, -12, -11, -9], "600 K": [-25, -25, -25, -22], "900 K": [-34, -34, -34, -32]}, "second": {"300 K": [56, 57, 2, -7], "600 K": [94, 95, -1, -14], "900 K": [114, 114, -5, -16]}, "third": {"300 K": [3, 3, 59, 96], "600 K": [0, 0, 98, 130], "900 K": [-4, -4, 117, 143]}}, "conductivity_over_relaxation_time_1e18_per_ohm_m_s": {"300 K": [74, 74, 74, 73], "600 K": [74, 74, 74, 76], "900 K": [76, 76, 76, 79]}, "conductivity_over_relaxation_time_by_axis_1e18_per_ohm_m_s": {"best conducting": {"300 K": [150, 150, 160, 170], "600 K": [150, 150, 150, 170], "900 K": [150, 160, 160, 180]}, "second": {"300 K": [35, 35, 33, 34], "600 K": [36, 35, 34, 36], "900 K": [36, 36, 36, 38]}, "third": {"300 K": [33, 33, 33, 14], "600 K": [34, 34, 34, 17], "900 K": [36, 36, 35, 21]}}, "undoped_seebeck_coefficient_microvolt_per_K": {"300 K": 1, "600 K": -2, "900 K": -6}, "undoped_seebeck_coefficient_with_scattering_by_density_of_states_microvolt_per_K": {"300 K": -9, "600 K": -34, "900 K": -47}, "undoped_seebeck_coefficient_by_axis_microvolt_per_K": {"best conducting": {"300 K": -12, "600 K": -25, "900 K": -34}, "second": {"300 K": 56, "600 K": 94, "900 K": 114}, "third": {"300 K": 3, "600 K": 0, "900 K": -4}}, "undoped_conductivity_over_relaxation_time_1e18_per_ohm_m_s": {"300 K": 74, "600 K": 74, "900 K": 76}, "undoped_conductivity_over_relaxation_time_by_axis_1e18_per_ohm_m_s": {"best conducting": {"300 K": 150, "600 K": 150, "900 K": 150}, "second": {"300 K": 35, "600 K": 36, "900 K": 36}, "third": {"300 K": 33, "600 K": 34, "900 K": 36}}, "undoped_carriers_of_each_sign_per_cm3": {"300 K": 7.7e+20, "600 K": 8.3e+20, "900 K": 9.4e+20}, "fermi_level_above_the_conduction_band_bottom_eV": {"300 K": [0.23, 0.23, 0.24, 0.31], "600 K": [0.23, 0.23, 0.24, 0.32], "900 K": [0.24, 0.24, 0.25, 0.33]}, "conductivity_mass_in_electron_masses": {"300 K": [0.44, 0.44, 0.45, 0.53], "600 K": [0.48, 0.48, 0.48, 0.56], "900 K": [0.53, 0.53, 0.54, 0.61]}, "seebeck_mass_in_electron_masses": {"300 K": [0.88, 0.88, 0.87, 0.74], "600 K": [0.89, 0.89, 0.88, 0.77], "900 K": [0.87, 0.87, 0.86, 0.78]}, "highest_power_factor_over_relaxation_time_1e10_W_per_m_K2_s": {"300 K": 0.032, "600 K": 0.61, "900 K": 1.6}, "doping_at_that_power_factor_per_cm3": {"300 K": 1e+21, "600 K": 1e+21, "900 K": 1e+21}, "seebeck_coefficient_at_that_power_factor_microvolt_per_K": {"300 K": -2, "600 K": -9, "900 K": -14}, "overlap_of_these_bands_eV": 0.36}, "ground_state": {"method": "r²SCAN", "program": "dft", "energy_above_hull_meV_per_atom": 39, "magnetic_order": "none"}, "notes_on_the_results": {"notes": ["The bands are r²SCAN's, corrected by a fit to HSE06's own levels at 80 k-points. Near the edges the fit misses a point that is left out of it by about 20 meV, on average.", "The bands have an overlap of 0.36 eV, against an overlap of 0.32 eV in r²SCAN with spin–orbit coupling. A narrow gap or an overlap can change much with the method, and these results with it. HSE06 was made self-consistent on a thin k-mesh, which can widen a narrow gap by about 0.05 eV.", "Within 0.3 eV of their bottom, the conduction bands have minima at a point near k = (0.33, 0.55, −0.01) (4 valleys). Here k is in the reciprocal axes of the conventional cell. Valleys with a barrier of under 15 meV between them count as one.", "If the real crystal has a gap, even HSE06 may leave it too narrow or closed, since the structure was relaxed without one, which can move the bonds that set it.", "The undoped crystal's own electrons and holes change the coefficient by 10 μV/K or more up to 10²¹ per cm³ at 300 K, up to 10²¹ at 600 K and up to 10²¹ at 900 K, and the second set's often at heavier doping and lower temperature too. Those values, of which some even have their sign reversed, hang on the overlap, and on giving electrons and holes the same relaxation time.", "The undoped values hang on the overlap, and the coefficient above all on the assumption that electrons and holes have the same relaxation time. At 300 K the two sets disagree even in its sign, so the bands alone don't settle it.", "The highest power factor is sought among the dopings of 10¹⁷ to 10²¹ per cm³ that give the coefficient the carriers' own sign, and leave the Fermi level within 0.5 eV of the overlap. At 300, 600 and 900 K it is still rising at one of those limits. At 300, 600 and 900 K its coefficient is under 100 μV/K in size, so the carriers' own conduction of heat would leave a poor thermoelectric.", "The remaining notes are on the crystal's structure and ground state.", "The crystal lies 39 meV per atom above another structure of this formula, one built by analogy with a form of TiNb₃O₆, in space group R-3."]}, "run_times": {"this_property": ["r²SCAN+SOC single point with band energies, 8 runs (10 atoms, 448 k-points): from 16 s (bands at 12 k-points) to 35 s (bands at 131 k-points) on 16 vCPUs, summing to 3.4 min.", "Gaussian-process model of a hybrid's correction to the bands, 4 runs: 1 to 2 s each on 4 vCPUs (AMD EPYC), summing to 6 s.", "HSE06+SOC single point with band energies, 3 runs (10 atoms, 30 k-points, light settings): from 45 s (bands at 20 k-points) to 58 s (bands at 28 k-points) on 16 vCPUs (AMD EPYC), summing to 2.5 min.", "BoltzTraP2, band interpolation and Boltzmann transport (10 atoms, 4 bands, 617 irreducible k-points): 8 s on 4 vCPUs (AMD EPYC).", "BoltzTraP2, band interpolation and search for valleys (10 atoms, 4 bands, 617 irreducible k-points): 6 s on 4 vCPUs (AMD EPYC).", "Together these used 95 vCPU-minutes."]}}